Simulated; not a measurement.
{"material": "amorphous Hf₅₅Al₄₅ oxynitride with 50% N", "nominal_atomic_percent": {"Al": 18.6, "Hf": 22.73, "N": 29.34, "O": 29.34}, "how_its_cells_were_made": "The learned potential PET-MAD-S 1.6 cooled 6 melts of about 100 atoms (starting temperature 4200 to 4400 K) at 92 to 97 K/ps, with its pressure corrected to DFT's, to 45% of their starting temperature, and then to 300 K in a few ps. VASP, in r²SCAN+rVV10 without spin, then relaxed each glass's atoms and volume at 0 K. Springs kept the hot anions from pairing. So fast a quench leaves more disorder than a real glass has, and the composition may really crystallise or unmix.", "cell": "Number 4 of 6. One cell's values scatter about the glass's.", "atoms_in_the_cell": {"Al": 18, "Hf": 22, "N": 28, "O": 29}, "structure": {"method": "A learned potential's quench, last relaxed in r²SCAN+rVV10 by our DFT code.", "cubic_cell_side_angstrom": 10.476, "positions_angstrom": {"Al": [[8.04, 2.19, 5.55], [2.55, 3.04, 5.49], [0.45, 5.31, 4.91], [6.48, 4.98, 2.19], [5.61, 7.69, 1.11], [0.86, 0.88, 10.15], [1.72, 3.74, 0.84], [4.13, 5.44, 5.73], [1.01, 8.65, 8.55], [5.2, 0.65, 5.57], [8.27, 4.49, 4.36], [6.64, 10.19, 3.3], [1.81, 10.44, 2.86], [3.52, 1.2, 0.43], [9.67, 10.37, 4.73], [7.58, 2.29, 2.41], [1.1, 5.76, 7.91], [4.96, 3.99, 0.1]], "Hf": [[3.24, 5.51, 2.84], [6.01, 7.88, 5.81], [2.61, 3.33, 8.48], [8.97, 7.7, 3.54], [2.64, 0.18, 6.36], [5.84, 1.94, 8.22], [10.15, 5.59, 1.55], [9.29, 9.91, 1.31], [6.22, 0.57, 0.56], [9.05, 7.6, 6.71], [4.02, 8.63, 3.43], [4.97, 9.3, 8.77], [8.12, 7.16, 10.18], [4.34, 6.1, 8.52], [0.19, 2.69, 3.28], [1.64, 7.83, 5.37], [8.87, 3.05, 10.31], [7.23, 4.83, 7.75], [2.29, 7.61, 0.58], [8.54, 10.46, 8.2], [4.27, 2.62, 3.12], [10.37, 2.58, 7.27]], "N": [[2.16, 2.19, 10.23], [6.59, 0.15, 9.05], [8.64, 2.66, 3.84], [0.27, 6.4, 6.4], [10.39, 3.45, 1.31], [5.58, 9.57, 4.64], [6.03, 1.42, 2.86], [9.59, 5.53, 3.6], [9.93, 1.4, 9.07], [0.78, 3.52, 5.08], [1.71, 5.69, 1.28], [4.22, 7.06, 4.69], [8.45, 9.82, 3.29], [1.87, 1.99, 6.99], [10.23, 8.58, 4.88], [5.08, 2.16, 10.36], [0.62, 4.07, 8.46], [7.62, 2.95, 8.56], [8.2, 6.51, 8.19], [8.16, 1.22, 0.96], [4.02, 7.18, 1.8], [3.74, 4.11, 4.56], [4.46, 0.22, 7.25], [2.52, 9.57, 4.53], [9.55, 7.67, 1.52], [2.89, 5.45, 7.23], [9.19, 0.94, 6.24], [4.78, 4.3, 1.9]], "O": [[2.05, 8.88, 7.14], [7.76, 7.08, 5.1], [6.42, 1.78, 6.08], [1.44, 9.68, 9.85], [2.14, 8.88, 2.11], [0.57, 0.8, 3.93], [4.9, 7.81, 7.44], [7.44, 9.03, 6.88], [3.23, 0.95, 2.22], [6.93, 6.57, 1.54], [0.51, 0.47, 1.44], [7.44, 3.72, 1.36], [4.24, 10.14, 10.46], [8.36, 3.95, 6.11], [3.61, 7.68, 9.54], [4.44, 3.22, 7.65], [9.96, 9.04, 7.8], [2.3, 3.36, 2.51], [5.95, 9.27, 1.91], [3.42, 4.64, 9.9], [6.68, 4.82, 3.87], [1.73, 6.25, 4.11], [6.2, 7.93, 9.95], [1.04, 7.03, 9.2], [8.66, 9.18, 10.0], [5.91, 5.06, 9.44], [8.96, 5.28, 10.43], [3.69, 1.55, 4.98], [5.66, 5.6, 6.69]]}}, "density": {"method": "The volume that VASP's r²SCAN+rVV10 gave after the learned potential's quench.", "known_error": "It was 4% from the measured density (root mean square) in 45 oxide glasses and dense films.", "g_per_cm3": 7.61}, "thermal_conductivity": {"method": "Calculated by the harmonic theory of Allen and Feldman, in r²SCAN+rVV10 without spin, by our plane-wave PAW DFT code. That relaxed the cell's atoms again at its volume, to 0.003 eV/Å, and found its force constants by perturbation theory, at 500 eV and Γ. They were interpolated to 4×4×4 wavevectors, with the long-ranged forces of the Born charges. A mode's diffusivity sums its couplings to the others by the heat flux, and we gave that sum's delta function a Gaussian's standard deviation of 1.4 meV, which is four spacings of the lower half of the modes. The modes have Bose–Einstein statistics, and the structure is frozen at every temperature. Anharmonicity, the long free paths of sound waves, any electrons' heat and a film's interfaces are left out.", "known_error": "It usually reads low, and it failed its check on films. For about 55 bulk oxide glasses at room temperature, it gave a median 0.8 of the measured value, and 0.65 to 1.1 for eight in ten. About a quarter of those were measured as diffusivities, which we multiplied by our own heat capacities. For 19 oxide and nitride films the median was 0.8 too, but that range was 0.5 to 1.6, and it predicted the changes between one laboratory's films no better than assuming none. In–Zn and In–Ga–Zn oxides read 0.45 to 0.75, and no oxide of Hf or Zr could be checked. Other temperatures are nearly unchecked, and the cold values can be much lower still, as Si₃N₄'s was at 100 K.", "at_300_k_w_per_m_k": 0.777, "along_x_y_and_z_at_300_k_w_per_m_k": [0.738, 0.835, 0.757], "by_temperature_w_per_m_k": {"100 K": 0.348, "150 K": 0.495, "200 K": 0.614, "250 K": 0.707, "300 K": 0.777, "400 K": 0.868, "500 K": 0.921, "600 K": 0.954}}, "dielectric_response": {"method": "Perturbation theory in r²SCAN+rVV10 by our DFT code, on a shifted 2×2×2 mesh, with the ions' part from the harmonic modes at Γ. One soft mode can dominate that part in a cell.", "known_error": "These weren't themselves checked against measurements. In 356 oxide cells both constants were a median 2% above those of a method in VASP, whose static constant erred by about 25% against measured oxides. That one was 1.6 to 1.8 times too high for five of nine films with much La or Zr, and only 0.4 to 0.6 of the four highest measured constants, those of Nb₂O₅, SrTa₂O₆, LaLuO₃ and a bismuth borate.", "electronic_dielectric_constant": 5.12, "static_dielectric_constant": 21.2, "mean_born_charges_e": {"Al": 2.83, "Hf": 4.78, "N": -3.03, "O": -2.46}}, "run_times": ["r²SCAN+rVV10 relaxation, perturbation theory with a field and Allen–Feldman sums in our DFT code (97 atoms): 558 s on 16 vCPUs (AMD EPYC)."]}